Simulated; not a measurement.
{"formula": "LaNi2Cu3", "space_group": "P6/mmm", "property": "Bader charges", "method": {"name": "r²SCAN, with Bader's analysis of the density", "program": "our DFT code", "known_error": "In our tests on over 100 crystals, our DFT code's and VASP's mean charges of an element differed by 0.01 e in the median, and by about 0.3 e at most, in perchlorates, where our DFT code's match a calculation with all the electrons."}, "notes": ["A Bader charge is not an oxidation state: in a salt it's usually smaller, and in an alloy it also counts how the atoms share the space.", "Our own script averages the atoms' charges, and gives any maximum of the density on a bond between two like atoms of a non-metal or metalloid to those atoms.", "Electrons between the atoms, as in an electride, count as an atom's unless the density has a maximum there."], "values": {"mean_charges_e": {"La": 1.42, "Ni": -0.34, "Cu": -0.25}, "mean_basin_volumes_Å3": {"La": 20.1, "Ni": 13.3, "Cu": 13.8}}, "structure": {"cell": {"a": 5.006, "c": 4.056}, "sites": [["La", "1a", 0, 0, 0], ["Ni", "2c", "1/3", "2/3", 0], ["Cu", "3g", 0.5, 0, 0.5]], "relaxed_in": "r²SCAN", "starting_structure": "a calculated one from the Materials Project"}, "ground_state": {"method": "r²SCAN", "program": "our DFT code", "energy_above_hull_meV_per_atom": 0, "magnetic_order": "none"}, "run_times": {"this_property": ["Our DFT code, r²SCAN single point with Bader charges (6 atoms, 1,200 k-points): 21 s on 4 vCPUs (AMD EPYC)."]}}